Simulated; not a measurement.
{"formula": "MgCdSi2P4", "space_group": "I-4", "property": "point defect", "of": {"defect": "Li on Mg's site"}, "method": {"name": "DD-RSH-CAM supercell at one k-point, with the atoms held where r²SCAN left them after a search in PBEsol, and corrected for its size", "program": "VASP 6.6.1, with our DFT code for the band gap and the permittivities, and pydefect 0.10.1 for the correction", "known_error": "Four deep acceptors' levels were 0.4 to 1.2 eV deeper than measured."}, "notes": ["Charges from +3 to −1 were calculated, in a supercell of 48 atoms whose images lie 10.4 Å apart. There, at one mean-value k-point, away from Γ, VASP relaxed 13 defect structures with PBEsol, and then, with r²SCAN, the best at each charge that the defect held. A relaxation stops, often at its first step in the second functional, once it is predicted to gain under 4 meV more in the first or 8 meV in the second, and that gain is counted. One that runs out of steps may have up to 50 meV left. The size correction (after Kumagai and Oba) uses a static permittivity of 10.9 to 11.1 by axis.", "VASP then ran DD-RSH-CAM on four of the defect's structures and on the perfect cell, with the atoms held. Those are the states that were stable in r²SCAN or might become so, and the hybrid hasn't tested any other charge. The valence-band top is the perfect cell's highest level, moved by r²SCAN's step from its k-point to the true top, and the gap of 2.2 eV is DD-RSH-CAM's by our DFT code. DD-RSH-CAM's share of exact exchange falls from 100% at short range to 12% at long range, which is the inverse of the crystal's electronic permittivity, and is half way between at 0.4 Å.", "The remaining notes are on the crystal's structure and ground state.", "The gap in r²SCAN is typically 20 to 30% too narrow, by our tests."], "caution": "Some of these results are doubtful; see the notes after them.", "structure": {"cell": {"a": 5.702, "c": 10.355}, "sites": [["Mg", "2a", 0, 0, 0], ["Cd", "2c", 0, 0.5, 0.25], ["Si", "2b", 0, 0, 0.5], ["Si", "2d", 0, 0.5, 0.75], ["P", "8g", 0.2056, 0.253, 0.6231]], "relaxed_in": "r²SCAN", "starting_structure": "a calculated one from the Open Quantum Materials Database"}, "values": {"stable_charges": null, "transition_levels": null}, "ground_state": {"method": "r²SCAN", "program": "our DFT code", "energy_above_hull_meV_per_atom": 0, "magnetic_order": "none"}, "notes_on_the_results": {"notes": ["Its levels in DD-RSH-CAM aren't settled, since at a charge of 0 a carrier has a wide orbital, which in so small a cell gains up to 0.2 eV too much by exchange with itself.", "Counting from the valence-band top, the study from r²SCAN's energies, in HSE06's gap of 2.1 eV, has (0/−1) at 0.21 eV. That puts (0/−1) 1.91 eV below HSE06's conduction-band bottom. That study's energy at a charge of 0 isn't plain r²SCAN's, whose self-interaction tends to spread a carrier. The trapped hole's energy is taken from its orbital, as calculated in the same structure without that carrier.", "These further numbers aren't settled. By DD-RSH-CAM's own states, at +1, 0 and −1, (0/−1) lies 0.36 eV above the valence-band top. The energy of so spread a hole depends on the cell. At its one k-point, the perfect crystal's highest filled level lies 0.19 eV below the valence-band top, and the hole gains up to 0.21 eV by exchange with itself."]}, "run_times": {"this_property": ["Our DFT code, r²SCAN DFPT permittivity and Born charges with their ground state (8 atoms, 5×5×5 k-mesh, further k-points of its own for the field's response): 16 s on 16 vCPUs (AMD EPYC).", "Our DFT code, RPA@r²SCAN dielectric matrix at one q-point with its ground state (8 atoms, 4 k-points, 702 empty bands, 150 eV screening cutoff): 11 s on 16 vCPUs (AMD EPYC).", "Our DFT code, DD-RSH-CAM single point (8 atoms, 4×4×4 k-mesh): 31 s on 16 vCPUs (AMD EPYC).", "Our DFT code, DD-RSH-CAM's screened stand-in single point with band energies (8 atoms, 4×4×4 k-mesh, bands at 2 k-points): 39 s on 16 vCPUs (AMD EPYC).", "Our DFT code, r²SCAN single point (8 atoms, 4×4×4 k-mesh): 4 s on 4 vCPUs (AMD EPYC 9R05).", "Our DFT code, HSE06 single point with band energies (8 atoms, 4×4×4 k-mesh, bands at 2 k-points): 31 s on 16 vCPUs (AMD EPYC).", "Our DFT code, r²SCAN single point with band energies (8 atoms, 5×5×5 k-mesh, bands at 4 k-points): 8 s on 4 vCPUs (Intel Xeon 6975P-C).", "Our DFT code, r²SCAN DFPT Γ-point phonons, permittivity and Born charges with their ground state (8 atoms, 5×5×5 k-mesh, further k-points of its own for the field's response): 2.2 min on 4 vCPUs (Intel Xeon Platinum 8488C).", "pydefect, finite-size charge corrections, 18 runs: 2 to 3 s each on 4 vCPUs, summing to 39 s.", "Its runs, timed or not, include those on the perfect crystal, and the semilocal search for the defect's structures."]}}